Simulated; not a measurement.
{"formula": "MgHg3Te4", "space_group": "Pmn2_1", "property": "surface energy and band edges", "of": {"face": "(0 1 0)", "termination": "MgHgTe2, with Hg2Te2 at 1.33 Å beneath it as cut"}, "method": {"name": "r²SCAN+rVV10 on a slab, with HSE06 for the band edges that are marked so", "program": "dft", "known_error": "In our tests on ten faces, ionisation energies were on average 0.4 eV off in HSE06 and 0.8 in r²SCAN, and up to 1.1 and 1.7 too low (MgO), and seven faces' affinities 0.3 and 0.4 eV off on average, and up to 0.9 and 1.2; the surface energy is untested."}, "notes": ["The cut breaks 2.9 Hg–Te (2.83 Å) and 2.9 Mg–Te (2.78 Å) bonds per nm², for the two new faces together.", "The slab is bare and stoichiometric. A learned potential (PET-OMat) chose its cut and starting positions, from which r²SCAN+rVV10 relaxed it, with its middle held. A reconstruction may have been missed.", "The remaining notes are on the crystal's structure and ground state.", "The ground state's band edges weren't searched for again with spin–orbit coupling, so its gap with that may be too wide. The ground state's two gaps alone don't show whether spin–orbit coupling has inverted the bands.", "With spin–orbit coupling a gap in r²SCAN+rVV10 is usually too narrow, unless the bands are inverted, so it needn't be nearer the real one than the gap without."], "caution": "Some of these results are doubtful; see the notes after them.", "values": {"surface_energy_J_per_m2": 0.3, "ionisation_energy_eV": 5.25, "electron_affinity_eV": 4.8, "ionisation_energy_hse06_eV": 5.47, "electron_affinity_hse06_eV": 4.64, "gap_at_face_eV": 0.45, "tensile_surface_stress_averaged_over_directions_N_per_m": 0.2, "outer_atoms_move_out_from_slab_middle_A": {"Te": 0.25, "Mg": -0.73, "Hg": -0.69}}, "structure": {"cell": {"a": 9.175, "b": 7.948, "c": 7.549}, "sites": [["Mg", "2a", 0, 0.1667, 0], ["Hg", "2a", 0, 0.834, 0.5015], ["Hg", "4b", 0.2501, 0.6662, 0.0017], ["Te", "2a", 0, 0.1676, 0.3693], ["Te", "2a", 0, 0.8371, 0.8761], ["Te", "4b", 0.2475, 0.3315, 0.8764]], "relaxed_in": "r²SCAN+rVV10", "starting_structure": "a calculated one from the Alexandria database", "slab": {"atoms": 48, "thickness_A": 23.8, "surface_cell": {"a": 7.55, "b": 9.18, "gamma": 90.0}}}, "ground_state": {"method": "r²SCAN+rVV10", "program": "dft", "energy_above_hull_meV_per_atom": 18, "magnetic_order": "none"}, "notes_on_the_results": {"notes": ["The values leave out spin–orbit coupling, which takes the crystal's gap from 0.45 to 0.21 eV, and can move both band edges. If it inverts the bands, the real face may have states that cross the gap.", "Another cut of this face gives 0.23 J/m².", "The remaining notes are on the crystal's structure and ground state.", "In r²SCAN+rVV10, a gap as narrow as this crystal's is often half the real one, or less."]}, "run_times": {"this_property": ["The learned potential PET-OMat, first guess at the structure, which DFT may not use (16 atoms): 12 s on 4 vCPUs (AMD EPYC).", "The learned potential PET-OMat, screening and relaxations of candidate slabs, 3 runs (at most 128 atoms): from 42 s (1 face) to 4.0 min (13 faces) on 16 vCPUs, summing to 5.5 min.", "r²SCAN+rVV10 relaxation in a fixed cell, 10 runs (cell with vacuum): from 32 s (32 atoms, 9 k-points, 5 steps) to 80 s (48 atoms, 6 k-points, 5 steps) on 16 vCPUs, summing to 8.5 min.", "r²SCAN+rVV10 single point, 16 runs: from 16 s (16 atoms, 80 k-points) to 70 s (48 atoms, 16 k-points, cell with vacuum) on 16 vCPUs (AMD EPYC), summing to 10 min.", "r²SCAN+rVV10 single point, 3 runs: from 48 s (16 atoms, 4×4×4 k-mesh) to 60 s (32 atoms, 6 k-points, cell with vacuum) on 4 vCPUs, summing to 2.8 min.", "r²SCAN+rVV10 single point with band energies, 5 runs (48 atoms, cell with vacuum): from 99 s (16 k-points, bands at 14 k-points) to 2.5 min (12 k-points, bands at 14 k-points) on 16 vCPUs, summing to 10 min.", "r²SCAN+rVV10 single point with band energies, 2 runs (16 atoms, 36 k-points, bands at 1 k-point): 25 to 30 s each on 4 vCPUs (AMD EPYC).", "HSE06 single point (16 atoms, 36 k-points): 34 s on 32 vCPUs (AMD EPYC).", "HSE06 single point, 5 runs (32 atoms, cell with vacuum): from 88 s to 2.9 min (both of those: 6 k-points) on 16 vCPUs (AMD EPYC), summing to 11 min.", "Together these used 13 vCPU-hours.", "These runs were for 5 cuts of its faces together."]}}